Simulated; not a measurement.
{"formula": "SrAg4Sb2", "space_group": "R-3m", "property": "plasma frequency and Fermi velocity", "method": {"name": "r²SCAN", "program": "The DFT code and BoltzTraP2 26.3.1", "known_error": "In our tests on 28 metals, its plasma frequencies missed the measured ones by 13% in the median and were mostly too high, most of all in the magnets Fe and FeSn, at 1.7 and 2.6 times the measured."}, "notes": ["BoltzTraP2 interpolated the bands from 144 irreducible k-points. The sums over the Fermi surface are at 300 K, without spin–orbit coupling. The plasma frequency is Drude's, unscreened. All electrons are taken to have one mean free path λ, which isn't calculated. Correlations that make electrons heavier are left out."], "values": {"plasma_frequency_eV": 2.28, "rms_fermi_velocity_1e5_m_per_s": 6.19, "resistivity_times_mean_free_path_1e-16_ohm_m2": 62.5, "lowest_plasma_frequency_eV": 2.08, "highest_plasma_frequency_eV": 2.37, "resistivity_times_mean_free_path_along_best_axis_1e-16_ohm_m2": 59.0, "resistivity_times_mean_free_path_along_worst_axis_1e-16_ohm_m2": 70.8}, "structure": {"cell": {"a": 4.747, "c": 25.348}, "sites": [["Sr", "3a", 0, 0, 0], ["Ag", "6c", 0, 0, 0.143], ["Ag", "6c", 0, 0, 0.436], ["Sb", "6c", 0, 0, 0.2548]], "relaxed_in": "r²SCAN", "starting_structure": "a measured one from the Crystallography Open Database"}, "ground_state": {"method": "r²SCAN", "program": "dft", "energy_above_hull_meV_per_atom": 14, "magnetic_order": "none"}, "notes_on_the_results": {"notes": ["The plasma frequency is 2.37 eV in the ab plane and 2.08 along c, with a root mean square of 2.28.", "The resistivity times λ is 59.0 × 10⁻¹⁶ Ω m² in the ab plane and 70.8 along c, with a harmonic mean of 62.5."]}, "run_times": {"this_property": ["r²SCAN single point with band energies, 2 runs (7 atoms, 338 k-points): 13 s (bands at 58 k-points) and 20 s (bands at 144 k-points) on 4 vCPUs (AMD EPYC).", "r²SCAN single point with band energies (7 atoms, 338 k-points, bands at 320 k-points): 9 s on 16 vCPUs (AMD EPYC).", "BoltzTraP2, band interpolation and Boltzmann transport, 2 runs (7 atoms, 5 bands): 5 s (58 irreducible k-points) and 6 s (144 irreducible k-points) on 4 vCPUs (AMD EPYC).", "Together these used 5.3 vCPU-minutes."]}}